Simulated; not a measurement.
{"formula": "Sc4RuCu2Zn", "space_group": "R-3m", "property": "optical response and colour of a metal", "method": {"name": "r²SCAN", "program": "dft", "known_error": "In our tests on 21 metals, its reflectance near 633 nm missed the measured one by 4 percentage points in the median, but by 19 to 28 in copper, TiN and AuAl₂, and in an earlier test by 38 in VN."}, "notes": ["The spectrum is that of independent particles, without local fields or spin–orbit coupling. The free electrons' damping isn't calculated, but taken as 0.1 eV. The transitions between bands are smeared by 0.1 eV, and their lifetimes, which would smooth peaks and dips, are left out.", "A reflectance is a flat surface's at normal incidence, and the colour is that of its mirror reflection in daylight. They and ε are means over polarisations. The film is free-standing and has that mean ε, and the sunlight is AM1.5G. The sphere is far smaller than the wavelength, and a value for a range is a mean over photon energy. The dip is the lowest clear local minimum from 390 to 750 nm, and its place is only rough.", "r²SCAN puts the filled d bands of Cu too high, so any transitions from them begin too low, in a true metal by some tenths of an eV.", "The lowest plasmon is taken as the first energy at which ε₁ rises through zero with an ε₂ under 2, or under 5 if that zero is sharp. The strongest peak of energy loss can lie far higher. Over 8 eV ε₁ often grazes zero, so the plasmon can be many eV wide, and another zero could have counted. Its energy hasn't been tested against measurement."], "structure": {"cell": {"a": 4.594, "c": 22.535}, "sites": [["Sc", "6c", 0, 0, 0.1209], ["Sc", "6c", 0, 0, 0.3717], ["Ru", "3a", 0, 0, 0], ["Cu", "6c", 0, 0, 0.2491], ["Zn", "3b", 0, 0, 0.5]], "relaxed_in": "r²SCAN", "starting_structure": "a calculated one from the Alexandria database"}, "values": {"unscreened_plasma_energy_of_free_electrons_eV": 4.21, "least_unscreened_plasma_energy_over_polarisations_eV": 4.09, "polarisation_of_plasmon_and_onset": "none, as they are those of the mean ε", "lowest_plasmon_eV": 13.18, "interband_onset_eV": null, "reflectance_percent": {"450 nm": 47, "550 nm": 45, "633 nm": 42, "650 nm": 42}, "permittivity_at_633_nm": {"ε1": 2.4, "ε2": 12}, "dip_in_reflectance": {"wavelength_nm": 650, "reflectance_percent": 42}, "interband_ε2": {"0.5 eV": 93, "0.75 eV": 35, "1 eV": 16, "1.25 eV": 8.9, "1.5 eV": 8.2, "2 eV": 12, "3 eV": 9.1, "5 eV": 9.6}, "colour_CIELAB": {"L*": 73, "a*": -2, "b*": -2, "C*": 3}, "sunlight_absorbed_by_an_opaque_piece_percent": 43, "daylight_through_a_10_nm_film_percent": 32, "width_of_hyperbolic_range_eV": 0.0, "absorption_of_a_small_sphere_in_water_um2_per_um3": {"400 to 700 nm": 19, "700 to 1350 nm": 9.9}, "mean_interband_ε2_from_800_to_2500_nm": 25}, "ground_state": {"method": "r²SCAN", "program": "dft", "energy_above_hull_meV_per_atom": 6, "magnetic_order": "none"}, "notes_on_the_results": {"notes": ["The free electrons' plasma energy is 4.21 eV (4.3 across c and 4.1 along c). The mean ε₁ first rises through zero at 1.66 eV, but with an ε₂ of 10 that is too damped to count as a plasmon. The lowest zero that is sharp, or has little loss, is the plasmon at 13.18 eV.", "Up to 8 eV, the mean ε₂ of the transitions between bands has local peaks of 14 at 2.4 eV and 14 at 4.0 eV. It is already over 1 at 0.3 eV, the lowest energy that is looked at, so no onset is given. A clear window, in which it stays under 1 just above the plasmon, is looked for only where the plasmon lies under 5 eV.", "At 633 nm, depending on the polarisation, it reflects 41% across c and 45% along c, a contrast of 4 points.", "Between 0.5 and 5 eV, a small sphere of it in water absorbs with its most prominent peak at 3.03 eV, where its cross-section for each volume is 30 μm² per μm³ and ε is 0.34 + 8.7i. By 5 eV that cross-section has risen further, to 51. The sphere's plasmon needs ε₁ near −3.5 and a small ε₂.", "From 2.56 eV to 2.70 eV, ε₁ is negative for one polarisation and positive for another, and that is the widest of several such stretches. But to count as hyperbolic it has to be larger in size than ε₂ in both, and no such range is 0.05 eV wide. Within that stretch it comes nearest at 2.62 eV, where ε is 0.84 + 13i across c and −0.93 + 14i along c."]}, "run_times": {"this_property": ["r²SCAN single point with independent-particle optics (8 atoms, 500 k-points, 123 bands, k·p interpolation between the k-points): 80 s on 4 vCPUs (AMD EPYC)."]}}